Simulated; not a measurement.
{"step": "ScI3* + H* → ScI2* + HI*", "covered_by": "H*, 12 in the cell, or 10.3 a nm²", "face": "Al₃Sc(111)", "about": "Part of a network of reactions for the thermal atomic layer deposition of Al3Sc on itself. The slab was cut from the crystal at rev-vdW-DF2's lattice (a = 4.094 Å), and is 7.3 Å thick, with its lowest 50% of atoms held and Al and Sc outermost. In rev-vdW-DF2 it had the lowest surface energy of 9 endings of 5 low-index faces that aren't polar, each in its smallest cell, at chemical potentials midway between those of the film's equilibria with its two neighbouring solids. In rev-vdW-DF2's tests of this slab with Cl, CO and an adatom, a finer k-mesh than the energies' moved an energy of adsorption by up to 0.03 eV (2.3%), a wider cell (where the site was the same) by 0.04 eV (2.8%), and more held layers by 0.11 eV (7.6%), where the percentages are of those energies' mean size.", "method": "Plane-wave PAW DFT in our DFT code. rev-vdW-DF2 made the structures and vibrations, from starts that learned potentials proposed, and r²SCAN+rVV10, optB88-vdW and RPBE are single points on those structures. optB88-vdW is close kin to rev-vdW-DF2, so their agreement shows little. RPBE has no dispersion, so it binds large fragments too weakly, to the slab and to each other. A star marks what is adsorbed. Energies are electronic, with no zero-point energy unless they say so. PET-MAD ran with D3 dispersion. The slab is Al48Sc16, with its lowest 32 atoms held, in a cell of 1.16 nm² by 25 Å, with a dipole correction. Its k-mesh is 2×2 shifted for structures and 3×3 shifted for energies, which are extrapolated from a Gaussian smearing of 0.2 eV. Each energy had a search for lower electronic states. rev-vdW-DF2's also tested for a magnet, and the other methods have spin only where it found one. In a bond or a structure the slab's atoms are marked (s) and the layer's (l), and z is from the slab's highest atom under the layer alone. Atoms count as bonded within 1.22 times the sum of their covalent radii plus 0.1 Å, and hollows of different stacking aren't told apart. Wavenumbers are with the slab held still, so by the reduced mass the stretch of a bond to one of its atoms is too low, by up to about half where that atom is much the lighter. The layer is held still too, so the stretch of a heavy atom's bond to one of its light atoms can be several times too low. The layer's copies are spectators, and whatever the equation names is added to them. Every structure has that same count, which stay whole on the slab but are arranged anew, and its energy is taken against the layer alone, as its own search arranged it, which needn't be the lowest way. What is added can squeeze the spectators into the rest of a small cell, which can cost more than on a wide face at this coverage. Only a metal atom that is added, bare or in a complex, may bond to spectators, and not if one of its ligands is their like. Any other bond to one counts as another species, and so as another step. Whether such a layer would form, or last at a process's temperature, isn't tested here. Each reactant and product is at its lowest found, in a cell of its own with the whole layer. But ScI3* was sought by landing the free molecule, so a lower form may lie behind a barrier. A path may pass through such a form, and the values still count from the given one.", "the_layer_alone_in_rev-vdW-DF2": {"copies_by_their_bonds": {"H to 2 Al and 1 Sc": 12}}, "search": "The learned potential PET-MAD began 36 scans and 80 guesses with the bonds half made, tried tops in 80 further arrangements of the spectators, and refined the lowest. DFT tried 2 of its lowest paths, and a lower one may exist. Moves between sites, of the spectators too, are taken to be faster than the step.", "known_errors": ["Against 15 barriers of small molecules on Ru, Rh, Ir and NiAl, derived from measurements (three are those of functionals that match molecular beams, one of them RPBE), the mean absolute error was 0.41 eV (46% of the mean size) in rev-vdW-DF2, 0.50 (55%) in r²SCAN+rVV10, 0.35 (39%) in optB88-vdW and 0.16 (18%) in RPBE. On average rev-vdW-DF2 put the 7 from the gas 0.56 eV (77%) too low, the 5 splittings on the surface 0.29 eV (31%) too low and the 3 recombinations 0.28 eV (22%) too high. In rev-vdW-DF2, 29 differences between them of over 0.2 eV (0.87 on average) were 58% off, and 86% had the right sign. So rev-vdW-DF2 missed our pass mark (0.2 eV and 25%, with differences under 50% off and 85% right in sign). RPBE met it. Trends between faces are barely tested. No measured case had a halogen, a precursor or a large ligand, or was on Mo or a silicide.", "In all 26 whole reactions that were checked against tabulated enthalpies (of metal halides, carbonyls and RuO₄), all four methods put the way from the gaseous precursor to the film too far uphill, by a mean 1.6 to 1.9 eV a molecule (47% to 57% of the mean size). Their spread doesn't show this error, and how it's shared among the steps is unknown.", "That check is of clean faces. Among spectators only two values were checked, water's binding among O on Ru and CO's barrier to burning among O on Rh (with 0.44 of a layer, against the measured 0.5), and the mean absolute error was 0.18 eV (20% of the mean size) in rev-vdW-DF2, 0.33 (37%) in r²SCAN+rVV10, 0.18 (21%) in optB88-vdW and 0.27 (30%) in RPBE. These are too few for a pass.", "A lower arrangement may exist. A fragment that is no step's reactant has seldom had such a start.", "Of 161 random states and tops on covered faces, a search twice as long from another seed found one lower by over 0.1 eV for 29 (18%), by 1.12 eV at most, and only a higher one for 25. It found one for 1 of the 2 that had none.", "In 14 random cases with no spin in the narrower cells, VASP's r²SCAN+rVV10 gave the saddles' heights over their two ends within 0.008 eV of this program's on average (1.0% of their mean size), and 0.04 eV at worst."], "outcome": "On the lowest proposed path DFT couldn't converge this step's saddle, so the barrier is only an estimate, which may be too high or too low. The top is no stationary point: DFT relaxed it with its reacting coordinates held where PET-MAD's path was highest, and with springs on any other bond within the adsorbate that was about to part. Its distances from the slab were held too, as a first relaxation slid away from that point or was otherwise unsound. ", "in_rev-vdW-DF2": {"apart": {"ScI3*": "Sc to 3 Al; I to 1 Sc (×3)", "H*": "H to 2 Al and 1 Sc"}, "at_the_top": {"bonds_to_the_slab_Å": {"Sc1–Al(s)": [2.74, 2.96, 3.03], "Sc1–Sc(s)": [3.45], "I3–Sc(s)": [3.13], "I4–Sc(s)": [3.2]}, "own_bonds_Å": {"Sc1–I3": 2.78, "Sc1–I4": 2.78, "I2–H5": 1.62}, "bader_charge_e": 0.18, "bader_charges_e": {"Sc1": 1.42, "I2": 0.03, "I3": -0.6, "I4": -0.58, "H5": -0.09}, "work_function_eV": {"the_layer_alone": 4.08, "with_it": 4.53}, "wavenumbers_cm-1": "224i 134i 11i 19 30 34 41 47 62 71 78 154 219 247 2106", "to_the_nearest_spectators_Å": ["Sc1–H(l) 2.05", "I4–H(l) 3.07", "I3–H(l) 3.08"]}}, "notes": ["On the clean face's lowest proposed path DFT found no saddle, as it only rises towards the products, so there is no top to compare."], "run_times": ["a search for a fragment's layers with the learned potential PET-MAD (91 atoms): 872 s on 16 vCPUs (AMD EPYC).", "anneals by molecular dynamics, and relaxations with a learned potential, and not DFT (76 atoms): 127 s on one shared H100.", "relaxations with a learned potential, and not DFT (76 atoms): 1 s on one shared H100.", "rev-vdW-DF2 relaxation of a slab in our DFT code, 5 runs (76 atoms): 28 to 58 s each on 16 vCPUs (AMD EPYC).", "rev-vdW-DF2 single point on a slab in our DFT code, with a search for lower electronic states, 4 runs (76 to 81 atoms): 29 to 342 s each on 16 vCPUs (AMD EPYC, Intel Xeon).", "a search for a fragment's poses with the learned potential PET-MAD (68 atoms): 757 s on 16 vCPUs (AMD EPYC).", "a search for a step's saddles with the learned potential PET-MAD, 2 runs (69 to 81 atoms): 809 to 2,556 s each on 16 vCPUs (AMD EPYC).", "a search for a fragment's poses among spectators with the learned potential PET-MAD (80 atoms): 607 s on 16 vCPUs (Intel Xeon).", "rev-vdW-DF2 search for a saddle and its ends in our DFT code, with the learned potential PET-MAD choosing the steps, 2 runs (81 atoms): 759 to 3,945 s each on 16 vCPUs (AMD EPYC, Intel Xeon).", "r²SCAN+rVV10 single point on a slab in our DFT code, with a search for lower electronic states, 2 runs (76 to 81 atoms): 128 to 267 s each on 16 vCPUs (Intel Xeon).", "optB88-vdW single point on a slab in our DFT code, with a search for lower electronic states, 2 runs (76 to 81 atoms): 29 to 36 s each on 16 vCPUs (AMD EPYC).", "RPBE single point on a slab in our DFT code, with a search for lower electronic states, 2 runs (76 to 81 atoms): 28 to 31 s each on 16 vCPUs (AMD EPYC).", "rev-vdW-DF2 relaxation of a held top in our DFT code, with the learned potential PET-MAD choosing the steps, 2 runs (81 atoms): 131 to 163 s each on 16 vCPUs (AMD EPYC).", "rev-vdW-DF2 force constants of an adsorbate by finite differences in our DFT code (81 atoms): 377 s on 16 vCPUs (AMD EPYC)."]}